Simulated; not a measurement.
{"formula": "Pt6SnSb", "space_group": "P4/mmm", "property": "Mössbauer parameters", "of": {"nucleus": "119Sn"}, "method": {"name": "r²SCAN", "program": "dft", "known_error": "In our tests its isomer shifts missed 27 measured ones by 0.12 mm/s on average, and its splittings were typically a quarter off, and too large for tin(II)."}, "notes": ["The parameters are for atoms at rest. Velocities are for the γ ray of 23.87 keV. The splitting has the sign of eQVzz, for the excited level's tabulated quadrupole moment Q of −132 mb (Stone, IAEA, INDC(NDS)-0833, 2021).", "The isomer shift is against CaSnO₃ or SnO₂, from the density at the nucleus by a straight line that is fitted to the measured shifts of 27 sites. How well it ranks similar crystals hasn't been tested.", "Spin–orbit coupling is left out, which can move the gradients at and beside Pt, Sn and Sb. In our tests it moved some heavy elements' by next to nothing, and Bi's in Bi₂Se₃ by over half."], "values": {"sites": {"Sn": {"isomer_shift_mm_per_s": 1.34, "quadrupole_splitting_mm_per_s": 0.07, "Vzz_1e21_V_per_m2": -0.84, "asymmetry": 0, "Vzz_axis": "along c"}}}, "structure": {"cell": {"a": 4.042, "c": 8.068}, "sites": [["Pt", "1a", 0, 0, 0], ["Pt", "1b", 0, 0, 0.5], ["Pt", "4i", 0, 0.5, 0.2485], ["Sn", "1c", 0.5, 0.5, 0], ["Sb", "1d", 0.5, 0.5, 0.5]], "relaxed_in": "r²SCAN", "starting_structure": "a calculated one from the Alexandria database"}, "ground_state": {"method": "r²SCAN", "program": "dft", "energy_above_hull_meV_per_atom": 81, "magnetic_order": "none"}, "notes_on_the_results": {"notes": ["By Löwdin's projections, Sn's valence shell holds 1.43 s and 2.58 p electrons, of which the p orbital along the axis of Vzz holds 0.87 electrons, and the two across it 0.85 each on average. These counts move charge from anions to cations, so they compare only between sites with like neighbours, and to about 0.03 electron. In our tests an imbalance of under 0.2 electron followed the gradient poorly. In a few test crystals an s electron was worth about +3.6 mm/s of shift, and a p electron −0.4."]}, "run_times": {"this_property": ["r²SCAN single point with electric field gradients (8 atoms, 2,800 k-points): 14 s on 16 vCPUs (AMD EPYC).", "r²SCAN single point with electric field gradients (8 atoms, 1,440 k-points): 28 s on 4 vCPUs (AMD EPYC).", "r²SCAN single point (8 atoms, 648 k-points): 24 s on 4 vCPUs (AMD EPYC).", "Together these used 7.2 vCPU-minutes."]}}